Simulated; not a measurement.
{"formula": "Na4Ga3Ge3O12I", "space_group": "P-43n", "property": "relaxed structure and formation energy", "method": {"name": "r²SCAN", "program": "dft", "known_error": "On oxides and halides in our tests, it missed measured formation enthalpies by 0.07 eV per atom and volumes by 1% on average. Its competing phases and elements may have used any of our builds. Put on one zero, their energies agreed within 0.13 meV per atom in nine of ten, but about one magnetic run in fifty ended in another state."}, "notes": ["A learned potential took the relaxation's first steps, and DFT finished it. No distortion of lower symmetry was looked for, except any that an order of spins or orbitals brings, so the crystal may be unstable against one.", "The values with spin–orbit coupling rest on a further run, with no atom moved. All the others leave it out.", "The hull is built from a list of measured and predicted phases of these elements, in the same method. Most of those were relaxed by a learned potential and then loosely by DFT, which in a few left the potential's cell as it was.", "Our list of phases has no other structure of this formula, so none was compared.", "The gap in r²SCAN is typically 20 to 30% too narrow, by our tests.", "With spin–orbit coupling a gap in r²SCAN is usually too narrow, so it needn't be nearer the real one than the gap without."], "caution": "Some of these results are doubtful; see the notes after them.", "structure": {"cell": {"a": 9.261}, "sites": [["Na", "8e", 0.1888, 0.1888, 0.1888], ["Ga", "6c", 0.25, 0.5, 0], ["Ge", "6d", 0.25, 0, 0.5], ["O", "24i", 0.0729, 0.3584, 0.6484], ["I", "2a", 0, 0, 0]], "relaxed_in": "r²SCAN", "before_relaxation": {"source": "a calculated one from the Materials Cloud three-dimensional crystals database, as copied in the data set Massive Atomic Diversity", "space_group": "P-43n", "cell": {"a": 9.276}, "sites": [["Na", "8e", 0.1868, 0.1868, 0.1868], ["Ga", "6c", 0.25, 0.5, 0], ["Ge", "6d", 0.25, 0, 0.5], ["O", "24i", 0.0739, 0.3579, 0.6489], ["I", "2a", 0, 0, 0]]}}, "values": {"formation_energy_eV_per_atom": -1.96, "energy_above_hull_meV_per_atom": 0, "cohesive_energy_eV_per_atom": 4.56, "band_gap_eV": 3.53, "gap_is_direct": true, "least_direct_gap_eV": 3.53, "density_g_per_cm3": 3.5, "volume_Å3_per_atom": 17.27, "magnetic_order": "none", "formation_energy_with_spin_orbit_eV_per_atom": -1.958, "band_gap_with_spin_orbit_eV": 3.27, "least_direct_gap_with_spin_orbit_eV": 3.27, "dimensions_of_bonding": 3, "is_polar": false, "nearest_neighbours_Å": {"Ge–O": 1.75, "Ga–O": 1.83, "Na–O": 2.28, "Na–I": 3.03}, "neighbours": {"Na": "3 O at 2.28 Å and 1 I at 3.03 Å [NaO₃I tetrahedron]", "Ga": "4 O at 1.83 Å [GaO₄ tetrahedron, angles 107 to 114°]", "Ge": "4 O at 1.75 Å [GeO₄ tetrahedron, angles 107 to 115°]", "O": "1 Ge at 1.75 Å, 1 Ga at 1.83 Å (Ge–O–Ga 132°) and 1 Na at 2.28 Å", "I": "4 Na at 3.03 Å"}, "shortest_distances_of_other_pairs_Å": {"Ga–Ge": 3.27, "Na–Ga": 3.42, "Na–Ge": 3.42}, "lowest_mixture_of_other_formulas": [{"formula": "NaGaGeO4", "space_group": "P6_3", "share_of_atoms": 0.913, "formation_energy_eV_per_atom": -1.992, "structure_is_by_analogy": true}, {"formula": "NaI", "space_group": "Fm-3m", "share_of_atoms": 0.087, "formation_energy_eV_per_atom": -1.484, "structure_is_from": "the Materials Project"}], "energy_above_that_mixture_meV_per_atom": -13}, "notes_on_the_results": {"notes": ["Through its 3 O and 1 I, Na shares corners with 3 Na (Na–I–Na 109°), 3 Ga and 3 Ge. Through its 4 O, Ga shares corners with 4 Na and 4 Ge. Through its 4 O, Ge shares corners with 4 Na and 4 Ga.", "The formation energy is relative to bcc Na, α-Ga, diamond Ge, O₂ molecules and solid I₂.", "No moments survive from a start with parallel spins.", "The band gap is direct, at Γ. The valence bands are as high at M, to within 0.01 eV.", "Its band edges weren't searched for again with spin–orbit coupling, so its gap with that may be too wide."]}, "run_times": {"relaxation_and_ground_state": ["The learned potential PET-MAD, first guess at the structure, which DFT may not use (46 atoms): 9 s on 4 vCPUs (AMD EPYC).", "r²SCAN single point, 2 runs (46 atoms): 15 s (54 k-points) and 16 s (3×3×3 k-mesh, spin-polarised) on 16 vCPUs (AMD EPYC).", "r²SCAN single point (46 atoms, 3×3×3 k-mesh): 19 s on 4 vCPUs (AMD EPYC).", "r²SCAN relaxation (46 atoms, 3×3×3 k-mesh, 3 steps): 14 s on 16 vCPUs (AMD EPYC).", "r²SCAN single point with band energies, 2 runs (46 atoms, 3×3×3 k-mesh): 26 s (bands at 20 k-points) and 36 s (bands at 27 k-points) on 16 vCPUs.", "r²SCAN+SOC single point with band energies (46 atoms, 3×3×3 k-mesh, bands at 9 k-points): 71 s on 16 vCPUs (AMD EPYC).", "Together these used 49 vCPU-minutes."]}}